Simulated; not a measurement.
{"formula": "KCdSb", "space_group": "Pnma", "property": "Bader charges", "method": {"name": "r²SCAN+rVV10, with Bader's analysis of the density", "program": "our DFT code", "known_error": "In our tests on over 100 crystals, our DFT code's and VASP's mean charges of an element differed by 0.01 e in the median, and by about 0.3 e at most, in perchlorates, where our DFT code's match a calculation with all the electrons."}, "notes": ["A Bader charge is not an oxidation state: in a salt it's usually smaller, and in an alloy it also counts how the atoms share the space.", "Our own script averages the atoms' charges, and gives any maximum of the density on a bond between two like atoms of a non-metal or metalloid to those atoms.", "The values leave out spin–orbit coupling.", "The remaining notes are on the crystal's structure and ground state.", "With spin–orbit coupling a gap in r²SCAN+rVV10 is usually too narrow, so it needn't be nearer the real one than the gap without."], "caution": "The crystal's structure or ground state is in some doubt; see the notes after the results.", "values": {"mean_charges_e": {"K": 0.75, "Cd": 0.22, "Sb": -0.97}, "mean_basin_volumes_Å3": {"K": 21.2, "Cd": 25.8, "Sb": 42.1}}, "structure": {"cell": {"a": 8.534, "b": 4.982, "c": 8.384}, "sites": [["K", "4c", -0.0016, 0.25, 0.1796], ["Cd", "4c", 0.1574, 0.25, 0.5834], ["Sb", "4c", 0.3065, 0.25, 0.8989]], "relaxed_in": "r²SCAN+rVV10", "starting_structure": "a calculated one from the Alexandria database"}, "ground_state": {"method": "r²SCAN+rVV10", "program": "our DFT code", "energy_above_hull_meV_per_atom": 0, "magnetic_order": "none"}, "notes_on_the_results": {"notes": ["The remaining notes are on the crystal's structure and ground state.", "In r²SCAN+rVV10, a gap as narrow as this crystal's is often half the real one, or less."]}, "run_times": {"this_property": ["Our DFT code, r²SCAN+rVV10 single point with Bader charges (12 atoms, 128 k-points): 85 s on 4 vCPUs (Intel Xeon)."]}}